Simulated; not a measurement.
{"formula": "Cu2ZnGeSe4", "space_group": "I-4", "property": "lattice thermal conductivity", "of": {"temperature_K": 600}, "method": {"name": "the phonons' Boltzmann equation with three-phonon, four-phonon and isotope scattering, and wave-like tunnelling between branches, on forces from r²SCAN", "program": "The DFT code, phono3py 4.13 and FourPhonon 1.3, with our own scripts for the force constants", "known_error": "In our tests near 300 K, some in PBEsol, crystals that were too anharmonic for this method or had imaginary modes came out at 0.3 to 4 times the measured value."}, "notes": ["The crystal is taken as perfectly ordered, and any mixing of its elements on one kind of site, as in a solid solution, would usually lower the conductivity, and greatly if their masses differ widely.", "An element's sites are numbered in the order in which the structure lists them.", "Wavevectors q are in the reciprocal axes of the conventional cell.", "The remaining notes are on the crystal's structure and ground state.", "r²SCAN puts Cu's and Ag's filled d levels too high, so such a compound's gap is typically 0.6 to 1.1 eV too narrow, and can close."], "caution": "Some of these results are doubtful; see the notes after them.", "values": {"conductivity_W_per_m_K": null}, "structure": {"cell": {"a": 5.599, "c": 11.109}, "sites": [["Cu", "2a", 0, 0, 0], ["Cu", "2c", 0, 0.5, 0.25], ["Zn", "2b", 0, 0, 0.5], ["Ge", "2d", 0, 0.5, 0.75], ["Se", "8g", 0.2462, 0.2452, 0.1256]], "relaxed_in": "r²SCAN", "starting_structure": "a calculated one from the Open Quantum Materials Database"}, "ground_state": {"method": "r²SCAN", "program": "dft", "energy_above_hull_meV_per_atom": 3, "magnetic_order": "none"}, "notes_on_the_results": {"notes": ["The conductivity isn't settled, since in displacements as large as thermal motion's at 600 K the cubic forces are 30.6% of the harmonic ones, and we trust force constants of the lattice at rest only up to 30%. Its phonons' widths are on average 5.5% of their frequencies. The fitted force constants give no imaginary phonon.", "The solution itself came to 2.88 W/(m K), as a mean over directions. That and the figures below may be far off, and count as no values. In our tests, crystals that were too anharmonic mostly came out at 0.4 to 0.9 times their measured conductivities, but CuI at 4 times. The force constants were fitted to the forces in 178 randomly displaced supercells, with Born charges found by perturbation theory with r²SCAN.", "By direction, the solution came to 2.86 W/(m K) in the plane of a and b, and 2.90 along c.", "The heat capacity is 1.88 MJ/(m³ K). In displacements as large as classical thermal motion's, the cubic forces are 31% of the harmonic ones. The strongest bonds set that figure, which says little of a loosely held atom. Over all the modes, most of which carry little heat, the phonons' widths are on average 5.5% of their frequencies, and would be 3.4% without four-phonon scattering. Four-phonon collisions make 24% of the scattering of those that carry the heat.", "Half of the heat is carried by phonons below 30 cm⁻¹, and nine tenths below 72, in a spectrum that reaches 268 and whose widest gap runs from 227 to 247. Half is carried by free paths of over 74 nm, in modes that hold 0.31% of the heat capacity. Half is carried by phonons that are faster than 2.4 km/s, and half by those that live longer than 25 ps. These medians follow whichever modes still carry the heat, so more scattering can raise them.", "By frequency, 20% of the heat is carried below 20 cm⁻¹, and from there, in steps of 10 cm⁻¹, the shares are 30, 17, 12, 8, 3, 3, 2 and 1%, with 5% above 100. By branch, counted from the lowest at each wavevector, the first 6 carry 33, 30, 24, 1, 2 and 2%, and the other 18 together 8%.", "These are the 8 modes with the largest shares of the heat on this mesh of 1,210 wavevectors, each with its number of equivalent wavevectors, its frequency, speed and lifetime, and their joint share: branch 3 at q = (1/11, 0, 0), ×4, 22 cm⁻¹, 4.1 km/s, 93 ps, 7.9%; branch 2 at q = (1/11, 0, 0), ×4, 15 cm⁻¹, 2.6 km/s, 120 ps, 4.3%; branch 3 at q = (1/11, 0, 1/5), ×8, 36 cm⁻¹, 4.3 km/s, 23 ps, 4.0%; branch 2 at q = (1/11, 0, 1/5), ×8, 22 cm⁻¹, 2.6 km/s, 59 ps, 3.9%; branch 3 at q = (0, 0, 1/5), ×2, 25 cm⁻¹, 4.1 km/s, 74 ps, 3.6%; branch 1 at q = (1/11, 0, 0), ×4, 14 cm⁻¹, 2.6 km/s, 100 ps, 3.6%; branch 1 at q = (1/11, 0, 1/5), ×8, 15 cm⁻¹, 1.8 km/s, 100 ps, 3.2%; branch 2 at q = (1/11, 1/11, 1/5), ×8, 20 cm⁻¹, 2.0 km/s, 83 ps, 2.7%. The modes nearest Γ also stand for the longer waves that the mesh misses, so their shares, and those of the lowest frequencies, depend on the mesh. The four-phonon rates are sampled at random, so the lifetime and share of a mode that is scattered mostly that way can be far off.", "It would be 31% higher without four-phonon scattering, the same with one isotope of each element, and the same by relaxation times, which treat every collision as resisting the flow. Tunnelling between modes gives 6% of it, or 0.18 W/(m K), which is left out of the shares of the heat above. Our own correction for the longest sound waves, which phono3py's mesh samples poorly, gives 17% of the conductivity. In grains of 100 nm, whose walls scatter every phonon, it is 1.64 W/(m K), or 57% as much. That includes 0.18 W/(m K) of tunnelling, which was calculated again with the walls' scattering added to the modes' widths. Of the heat in those grains, tunnelling aside, half is carried below 43 cm⁻¹ and nine tenths below 91, and the lowest three branches carry 78%. With tunnelling, the conductivity within such a grain is 1.66 W/(m K) along a, 1.66 along b and 1.62 along c. Tunnelling isn't calculated again for the mean values without four-phonon scattering and with one isotope of each element, but is held at 0.18 W/(m K).", "By the fitted force constants, the lowest optical mode at Γ is 63 cm⁻¹, moving the atoms mostly perpendicular to c, with 50% of its kinetic energy on Cu (29% on Cu2 and 21% on Cu1), 38% on Se and 10% on Zn; and the lowest mode of the waves that double the cell, at q = (1/2, 1/2, 0), is 51 cm⁻¹, moving the atoms mostly perpendicular to c, with 46% of its kinetic energy on Se, 39% on Cu (34% on Cu1) and 14% on Zn. A mode can be low because its atoms are heavy, so these shares needn't show which atom is held most loosely.", "At 600 K its phonons are strongly damped. Heat then also shifts their frequencies, which is left out, and can change the value by a third or more.", "A separate calculation of its harmonic spectrum, by frozen waves, found no imaginary mode at its own wavevectors."]}, "run_times": {"this_property": ["Drawing of randomly displaced supercells: 2 s on 4 vCPUs (AMD EPYC).", "r²SCAN single point, 182 runs: from 17 s (24 atoms, 32 k-points) to 91 s (40 atoms, 60 k-points) on 16 vCPUs (AMD EPYC), summing to 1.8 h.", "r²SCAN DFPT permittivity and Born charges with their ground state (8 atoms, 245 k-points, further k-points of its own for the field's response): 51 s on 16 vCPUs (AMD EPYC).", "phono3py and FourPhonon, phonon Boltzmann transport with three-phonon scattering and randomly sampled four-phonon processes, after a fit of force constants to given forces (8 atoms, 1,210 three-phonon q-points): 4.4 min on 16 vCPUs (AMD EPYC).", "Together these used 30 vCPU-hours."]}}